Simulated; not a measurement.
{"formula": "CuMnO3F", "space_group": "Imma", "property": "magnetic moments under pressure", "method": {"name": "r²SCAN+U (U = 1.7 eV on Mn), from cells of slightly less and more volume with the shape and atoms relaxed, at 0 K", "program": "dft", "known_error": "In our tests of r²SCAN on three strongly magnetic metals, the net moment's fall with pressure was within 12% of the measured one in two of them, but three times too small in YFe₂, and in 29 crystals whose d ln m/d ln V was 1 or more, another meta-GGA found no magnetic order in half, and typically differed by a factor of two in the rest."}, "notes": ["The remaining notes are on the crystal's structure and ground state.", "r²SCAN binds monovalent Cu in oxides too weakly against divalent Cu and the metal, by about 0.1 eV for each Cu atom in our test against measurement. So it makes Cu₂O unstable against CuO and Cu, though the real one is stable.", "r²SCAN+U can choose the wrong magnetic order, or give one to a crystal that really has none."], "caution": "Some of these results are doubtful; see the notes after them.", "values": {"log_moment_slope_with_log_volume": null, "hydrostatic_bulk_modulus_GPa": null}, "structure": {"cell": {"a": 5.889, "b": 6.035, "c": 6.447}, "sites": [["Cu", "4c", 0.25, 0.25, 0.25], ["Mn", "4e", 0, 0.25, 0.7242], ["O", "4e", 0, 0.25, 0.4268], ["O", "8g", 0.25, 0.5549, 0.25], ["F", "4e", 0, 0.25, 0.01]], "relaxed_in": "r²SCAN+U (U = 1.7 eV on Mn)", "starting_structure": "a calculated one, made by putting other elements into a structure from the Materials Project or the Crystallography Open Database and relaxing it with the learned potential PET-OMat"}, "ground_state": {"method": "r²SCAN+U", "program": "dft", "energy_above_hull_meV_per_atom": 93, "magnetic_order": "antiferromagnetic", "kind_of_order_is_decided_in_this_method": false}, "notes_on_the_results": {"notes": ["Under pressure the cell has a strain that costs next to nothing, so no slope is given.", "Its elastic constants didn't settle whether the structure is mechanically stable, and these results are for it with its symmetry kept.", "The remaining notes are on the crystal's structure and ground state.", "The magnetic order is undecided, since the lowest states are too close to rank with confidence.", "The crystal comes out as a metal with its U, which suits insulators: a U favours moments, and an order of charges or orbitals that would open a gap can be missed."]}, "run_times": {"this_property": ["r²SCAN+U relaxation in a fixed cell, 5 runs (24 atoms, 384 k-points, spin-polarised): from 49 s (1 step) to 4.1 min (7 steps) on 16 vCPUs (AMD EPYC), summing to 11 min."]}}